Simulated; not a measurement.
{"formula": "CaTi2O5", "space_group": "Cmcm", "property": "elastic stiffness", "method": {"name": "r²SCAN, from the stresses under strains of about 1% with the atoms relaxed, at 0 K", "program": "dft", "known_error": "In our tests of r²SCAN on semiconductors and insulators without moments, the bulk modulus was typically 6% from the measured one (167 crystals), and the shear modulus 4%, mostly too high (57)."}, "notes": ["The constants are the independent ones, in Voigt's notation, with x along a and y in the plane of a and b.", "The remaining notes are on the crystal's structure and ground state.", "In a wide-gap oxide of Ti, V, Nb, Ta, Mo or W, the gap in r²SCAN is typically 0 to 15% below the measured edge of absorption, by our tests."], "values": {"bulk_modulus_GPa": null, "shear_modulus_GPa": null, "young_modulus_GPa": null, "poisson_ratio": null, "elastically_stable": false, "elastic_constants_GPa": {"C11": 159, "C12": 48.4, "C13": 86.0, "C22": 119, "C23": 56.2, "C33": 169, "C44": 43.3, "C55": 71.3, "C66": -16.5}, "density_g_per_cm3": 3.02}, "structure": {"cell": {"a": 3.769, "b": 11.017, "c": 11.428}, "sites": [["Ca", "4c", 0, 0.095, 0.25], ["Ti", "8f", 0, 0.2065, 0.5973], ["O", "4c", 0, 0.7126, 0.25], ["O", "8f", 0, 0.0567, 0.6201], ["O", "8f", 0, 0.2378, 0.0758]], "relaxed_in": "r²SCAN", "starting_structure": "a calculated one from the Materials Project"}, "ground_state": {"method": "r²SCAN", "program": "dft", "energy_above_hull_meV_per_atom": 108, "magnetic_order": "none"}, "notes_on_the_results": {"notes": ["The crystal is mechanically unstable, and has no moduli: the strain ε₆ lowers its energy.", "The remaining notes are on the crystal's structure and ground state.", "The crystal lies 108 meV per atom above another structure of this formula, one built by analogy with a form of CaGe₂O₅, in space group Pbam."]}, "run_times": {"this_property": ["r²SCAN relaxation in a fixed cell for the elastic constants, 7 runs (16 atoms, 80 k-points): from 6 s (1 step) to 16 s (5 steps) on 16 vCPUs (AMD EPYC), summing to 77 s."]}}